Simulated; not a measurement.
{"formula": "TaFeZn", "space_group": "R-3m", "property": "electric field gradients and quadrupole couplings", "method": {"name": "r²SCAN", "program": "dft", "known_error": "In our tests on 74 crystals, none a known magnet or with a U, 83 quadrupole couplings lay typically 10% from the measured ones, but small ones can be far off, and in four salts with nearly degenerate d orbitals Fe's Mössbauer splittings were mostly 1.6 to 3 times too large."}, "notes": ["The gradients are for atoms at rest. Vzz is the tensor's principal value of largest size. A coupling is the size of eQVzz/h, for the isotope's tabulated quadrupole moment Q (Stone, IAEA, INDC(NDS)-0833, 2021). A site's number counts its element's sites in the structure's order.", "Spin–orbit coupling is left out, which can move the gradients at and beside Ta. In our tests it moved some heavy elements' by next to nothing, and Bi's in Bi₂Se₃ by over half.", "The gradients are those of the magnetic state, whose order, uneven filling of the orbitals or slight distortion can give a site a gradient or an asymmetry that the structure's symmetry forbids. Where it makes a site's atoms differ, the largest is given. An NQR line leaves out the hyperfine field of that order, which would split it.", "The remaining notes are on the crystal's structure and ground state.", "r²SCAN puts the magnetic metals Cr, Fe and Co too low in energy beside many of their compounds, so one that has been made can seem unstable, most of all where that element is among its competing phases.", "r²SCAN can give a metal moments that are too large, or that the real one lacks, and can choose the wrong order."], "caution": "Some of these results are doubtful; see the notes after them.", "values": {"sites": {"Ta1": {"Vzz_1e21_V_per_m2": 13.3, "asymmetry": 0.0, "isotope": "181Ta", "quadrupole_coupling_size_MHz": 1017, "highest_NQR_line_MHz": 218}, "Ta2": {"Vzz_1e21_V_per_m2": -2.17, "asymmetry": 0.0, "isotope": "181Ta", "quadrupole_coupling_size_MHz": 167, "highest_NQR_line_MHz": 35.7}, "Ta3": {"Vzz_1e21_V_per_m2": -4.94, "asymmetry": 0.0, "isotope": "181Ta", "quadrupole_coupling_size_MHz": 379, "highest_NQR_line_MHz": 81.2}, "Fe": {"Vzz_1e21_V_per_m2": -3.74, "asymmetry": 0.54}, "Zn1": {"Vzz_1e21_V_per_m2": -2.98, "asymmetry": 0.0, "Vzz_axis": "along c", "isotope": "67Zn", "quadrupole_coupling_size_MHz": 8.78, "highest_NQR_line_MHz": 2.63}, "Zn2": {"Vzz_1e21_V_per_m2": 0.69, "asymmetry": 0.0, "Vzz_axis": "along c", "isotope": "67Zn", "quadrupole_coupling_size_MHz": 2.04, "highest_NQR_line_MHz": 0.612}, "Zn3": {"Vzz_1e21_V_per_m2": 3.23, "asymmetry": 0.24, "Vzz_axis": "at 38° to its shortest bond (to Zn)", "isotope": "67Zn", "quadrupole_coupling_size_MHz": 9.54, "highest_NQR_line_MHz": 2.83}}}, "structure": {"cell": {"a": 4.873, "c": 36.471}, "sites": [["Ta", "6c", 0, 0, 0.2382], ["Ta", "6c", 0, 0, 0.32], ["Ta", "6c", 0, 0, 0.4552], ["Fe", "18h", 0.1624, 0.8376, 0.6117], ["Zn", "3a", 0, 0, 0], ["Zn", "6c", 0, 0, 0.11], ["Zn", "9d", 0.5, 0, 0.5]], "relaxed_in": "r²SCAN", "starting_structure": "a calculated one from the Alexandria database"}, "ground_state": {"method": "r²SCAN", "program": "dft", "energy_above_hull_meV_per_atom": 17, "magnetic_order": "antiferromagnetic"}, "notes_on_the_results": {"notes": ["At Ta1, Ta2, Ta3 and Fe, a coarser mesh of k-points may change the gradient by up to a quarter, or by 0.04 × 10²¹ V/m² where it is small."]}, "run_times": {"this_property": ["r²SCAN single point with electric field gradients, 2 runs (36 atoms, spin-polarised): 56 s (256 k-points) and 89 s (169 k-points) on 16 vCPUs."]}}